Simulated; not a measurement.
{"material": "amorphous BGaO₃ on monolayer MoS₂", "family": "amorphous insulators on monolayer channels", "design": {"channel": "MoS2", "host": "Ga", "guest": "B", "share": 0.5, "nitrogen": 0}, "what": "one periodic stack of amorphous BGaO₃ and monolayer MoS₂, with two interfaces", "formula": "Ga28Mo12B28H8O88S24", "method": "A stack is periodic, with one perfect trigonal prismatic sheet of 12 formula units between the two faces of a film of the insulator. The film was melted and quenched alone by the learned potential PET-MAD, with every mass set to 25 u, and four hydrogens on each face, which extra anions balance (two H₂O in an oxide). Restraints kept it within 21 Å, the anions apart, and each hydrogen on an anion near its face. That potential, with D3's dispersion, laid the sheet on the film and set the stack's height. Then r²SCAN+rVV10 relaxed its atoms for up to about eight steps at Γ, and r²SCAN at one other k-point lined up the sheet and the film's middle by the potentials at their atoms. The insulator's edges are medians over 6 cells of the glass alone, which PET-MAD quenched and r²SCAN relaxed. They are from PBE0 with 1/ε∞ of exact exchange, in one snapshot of PET-MAD's zero-point and 300 K vibrations. The sheet is cut from the 2H crystal, as r²SCAN+rVV10 relaxes that. Its edges are the free sheet's in HSE06, each moved as spin–orbit coupling moves r²SCAN's. The code is our DFT code, but for the crystal, the spin–orbit shifts and the glass's ε∞, which are VASP's.", "check_against_measurements": {"summary": "This method failed its check, against 20 barriers for holes by photoemission on MoS₂ and WS₂ of one or more layers. A change of insulator was 1.31 eV off (root mean square), where 0.5 was allowed and predicting no change gives 1.28. The values were 1.0 eV off, and the worst, one each of TiO₂ and ZnO, 2.5 eV. Three changes of channel on silica were 0.95 eV off, against 0.57. Six conduction edges by internal photoemission were from 0.4 eV too low to 1.4 eV too high. These figures are from before hydrogen was tethered to the anions in the melt. The channel's gap, which the barrier for electrons subtracts, is unchecked, as are the density, the permittivity and the bonds.", "properties": {}}, "caveats": ["The barriers rest on the dipoles of the film's faces, which the potential and the assumed amount of hydrogen set, and the standard errors leave that out. The potential feels no long-range field, and nothing keeps a film unpolarised. So a stack's barriers are for the film's middle, between faces whose own can differ by 2 eV. An insulator that is grown on a sheet may meet it quite differently, and its screening of the sheet's gap isn't included.", "A stack has a gap if r²SCAN gives it over 0.3 eV at its one k-point. The others are averaged in, and the mean is unsound if they are the majority.", "By our own rule, a cell is partly crystallised if its cations' strongest Bragg peak is over half a perfect crystal's. Glassy ones have 0.15 to 0.4 of it, and some lie between.", "The hybrid's gaps of these glasses can miss those of real films by about 2 eV either way. Silica's is 9.9 eV against a measured 8.9 (Afanas'ev and Stesmans, 2000).", "The quick quench leaves defects in some films, such as molecules of water, or silicon with under four anions."], "this_stack": {"electron_barrier_ev": 0.918, "hole_barrier_ev": 3.933, "r2scan_gap_at_one_k_point_ev": 2.126}, "mean_of_all_stacks": {"electron_barrier_ev": 1.226, "hole_barrier_ev": 3.627, "percent_with_a_gap": 100.0}, "partly_crystallised": false, "strongest_bragg_peak_of_the_cations": 0.18, "closest_pair_across_without_hydrogen": {"atoms": "S–O", "angstrom": 2.88}, "hydrogens_on_no_anion": 0, "oxygens_with_two_or_more_hydrogens": 1, "quench_ps": 15.3, "structure_from_learned_potential": {"lattice_angstrom": [[11.0, 0.0, 0.0], [-5.5, 9.526, 0.0], [0.0, 0.0, 26.193]], "sites_fractional": [["Mo", 0.1613, 0.6481, 0.0526], ["S", 0.8281, 0.3146, 0.9929], ["S", 0.8265, 0.3141, 0.1117], ["Mo", 0.3281, 0.9816, 0.0522], ["S", 0.9957, 0.6473, 0.993], ["S", 0.9936, 0.6484, 0.1112], ["Mo", 0.1613, 0.1482, 0.0518], ["S", 0.8274, 0.8131, 0.9916], ["S", 0.8266, 0.8146, 0.1104], ["Mo", 0.3273, 0.4807, 0.0521], ["S", 0.9955, 0.1496, 0.9922], ["S", 0.9923, 0.1459, 0.1107], ["Mo", 0.4941, 0.8145, 0.0512], ["S", 0.1598, 0.4808, 0.9934], ["S", 0.161, 0.4813, 0.1119], ["Mo", 0.4943, 0.3145, 0.0519], ["S", 0.1615, 0.9814, 0.9927], ["S", 0.1607, 0.9815, 0.111], ["Mo", 0.6611, 0.6475, 0.0513], ["S", 0.3279, 0.3149, 0.9926], ["S", 0.3279, 0.3146, 0.1113], ["Mo", 0.8271, 0.98, 0.0504], ["S", 0.4941, 0.6471, 0.9924], ["S", 0.4952, 0.6487, 0.1107], ["Mo", 0.6604, 0.1472, 0.0518], ["S", 0.3264, 0.8149, 0.9928], ["S", 0.329, 0.8158, 0.1114], ["Mo", 0.8274, 0.481, 0.052], ["S", 0.4937, 0.1477, 0.9926], ["S", 0.4949, 0.1485, 0.1113], ["Mo", 0.9938, 0.8141, 0.0515], ["S", 0.6611, 0.4807, 0.9924], ["S", 0.6606, 0.4818, 0.1111], ["Mo", 0.9939, 0.3144, 0.0525], ["S", 0.6602, 0.9813, 0.9914], ["S", 0.6617, 0.9798, 0.1098], ["B", 0.3342, 0.8958, 0.5761], ["O", 0.7983, 0.3228, 0.2713], ["Ga", 0.9956, 0.6044, 0.3966], ["O", 0.6306, 0.1398, 0.3189], ["O", 0.2185, 0.4935, 0.7478], ["B", 0.1905, 0.5361, 0.8618], ["O", 0.17, 0.1356, 0.5087], ["O", 0.041, 0.6144, 0.2271], ["O", 0.995, 0.8086, 0.2229], ["O", 0.2993, 0.6288, 0.8924], ["O", 0.4347, 0.4626, 0.7368], ["Ga", 0.1673, 0.4528, 0.3491], ["O", 0.0824, 0.3836, 0.2807], ["B", 0.2616, 0.6446, 0.5976], ["O", 0.1778, 0.0955, 0.3985], ["O", 0.8041, 0.1326, 0.724], ["O", 0.6303, 0.0032, 0.4109], ["Ga", 0.9597, 0.49, 0.8014], ["Ga", 0.4903, 0.9897, 0.4565], ["Ga", 0.1164, 0.2674, 0.5241], ["B", 0.3947, 0.8476, 0.7064], ["O", 0.0861, 0.0964, 0.3227], ["Ga", 0.8353, 0.5364, 0.7148], ["O", 0.7204, 0.5823, 0.6834], ["Ga", 0.8834, 0.0012, 0.3259], ["B", 0.4381, 0.4334, 0.4454], ["O", 0.4976, 0.9779, 0.7071], ["Ga", 0.1597, 0.0358, 0.5686], ["O", 0.1667, 0.4008, 0.859], ["O", 0.3743, 0.6487, 0.5731], ["Ga", 0.9716, 0.4799, 0.277], ["O", 0.5171, 0.7082, 0.3907], ["B", 0.8626, 0.4351, 0.5652], ["O", 0.4164, 0.8521, 0.3155], ["O", 0.196, 0.7454, 0.4758], ["O", 0.8643, 0.0562, 0.3908], ["O", 0.6081, 0.6807, 0.5497], ["O", 0.1101, 0.4093, 0.4964], ["O", 0.4401, 0.4458, 0.6267], ["B", 0.8641, 0.0749, 0.6933], ["O", 0.8367, 0.5598, 0.7857], ["O", 0.0266, 0.8576, 0.5323], ["B", 0.0375, 0.2533, 0.2587], ["O", 0.2552, 0.3539, 0.573], ["O", 0.2029, 0.2894, 0.6633], ["Ga", 0.7139, 0.0873, 0.2684], ["O", 0.9211, 0.3005, 0.7903], ["O", 0.1509, 0.2953, 0.3803], ["B", 0.1394, 0.1742, 0.3668], ["Ga", 0.1742, 0.5934, 0.6997], ["O", 0.8694, 0.4154, 0.6173], ["O", 0.1826, 0.5544, 0.6331], ["O", 0.5449, 0.1326, 0.5037], ["O", 0.698, 0.9249, 0.3042], ["Ga", 0.4165, 0.6179, 0.7555], ["O", 0.6443, 0.6435, 0.8259], ["O", 0.8429, 0.4097, 0.8682], ["O", 0.1301, 0.1943, 0.7734], ["Ga", 0.6368, 0.1214, 0.5624], ["B", 0.7756, 0.056, 0.4252], ["O", 0.8964, 0.6673, 0.8871], ["O", 0.058, 0.5436, 0.3412], ["B", 0.6793, 0.6183, 0.5268], ["O", 0.0045, 0.5463, 0.727], ["Ga", 0.5637, 0.8727, 0.3529], ["O", 0.0846, 0.7993, 0.4097], ["O", 0.5031, 0.7419, 0.8046], ["O", 0.3135, 0.821, 0.3957], ["Ga", 0.7808, 0.6568, 0.3288], ["O", 0.9255, 0.09, 0.8552], ["Ga", 0.825, 0.6885, 0.8275], ["O", 0.8567, 0.927, 0.5093], ["B", 0.8961, 0.8318, 0.5153], ["Ga", 0.281, 0.133, 0.4567], ["Ga", 0.0856, 0.7248, 0.5288], ["Ga", 0.5386, 0.8156, 0.5487], ["Ga", 0.5398, 0.4495, 0.6834], ["O", 0.805, 0.692, 0.5038], ["O", 0.2127, 0.5375, 0.4195], ["B", 0.6174, 0.7509, 0.8278], ["B", 0.9737, 0.6841, 0.2425], ["O", 0.2317, 0.9031, 0.3225], ["Ga", 0.0991, 0.9274, 0.3539], ["Ga", 0.3888, 0.6594, 0.444], ["O", 0.2899, 0.9816, 0.5609], ["B", 0.7134, 0.4209, 0.3857], ["O", 0.47, 0.819, 0.4839], ["O", 0.2292, 0.7521, 0.5824], ["O", 0.9171, 0.891, 0.8143], ["B", 0.0962, 0.4702, 0.4538], ["O", 0.9009, 0.9837, 0.7107], ["O", 0.7583, 0.3234, 0.5386], ["O", 0.6782, 0.3745, 0.3366], ["O", 0.8165, 0.1043, 0.4743], ["B", 0.2965, 0.3216, 0.6223], ["O", 0.4713, 0.4699, 0.3965], ["Ga", 0.237, 0.3405, 0.7282], ["B", 0.3469, 0.1482, 0.6586], ["O", 0.603, 0.6156, 0.3249], ["O", 0.6743, 0.3392, 0.4265], ["B", 0.9495, 0.0918, 0.6051], ["B", 0.8502, 0.9553, 0.8414], ["Ga", 0.0437, 0.2518, 0.824], ["B", 0.758, 0.3154, 0.6432], ["O", 0.2662, 0.0106, 0.6707], ["Ga", 0.5849, 0.1653, 0.7123], ["O", 0.7399, 0.3444, 0.6928], ["O", 0.4316, 0.3104, 0.464], ["O", 0.9436, 0.1489, 0.5556], ["O", 0.4127, 0.5163, 0.4799], ["O", 0.2498, 0.8099, 0.7076], ["O", 0.6084, 0.4749, 0.5302], ["B", 0.6982, 0.2783, 0.3098], ["O", 0.0229, 0.0265, 0.6101], ["B", 0.7969, 0.2071, 0.7647], ["O", 0.8746, 0.1115, 0.6423], ["O", 0.7021, 0.9914, 0.5514], ["B", 0.3169, 0.86, 0.3429], ["O", 0.3162, 0.9877, 0.4482], ["O", 0.1181, 0.9054, 0.7438], ["O", 0.4701, 0.9311, 0.5826], ["Ga", 0.0255, 0.999, 0.7575], ["O", 0.1184, 0.589, 0.8369], ["B", 0.8274, 0.0376, 0.519], ["B", 0.4982, 0.5827, 0.3607], ["O", 0.3993, 0.7253, 0.7025], ["O", 0.1248, 0.2452, 0.2239], ["O", 0.9454, 0.5586, 0.5445], ["O", 0.3148, 0.193, 0.6143], ["B", 0.2202, 0.8349, 0.4331], ["O", 0.4597, 0.2379, 0.6897], ["Ga", 0.4324, 0.5089, 0.5574], ["O", 0.3594, 0.5355, 0.3293], ["O", 0.9074, 0.1376, 0.27], ["O", 0.6749, 0.2025, 0.7757], ["O", 0.907, 0.8447, 0.3402], ["O", 0.8097, 0.5682, 0.388], ["Ga", 0.627, 0.333, 0.4924], ["O", 0.6268, 0.0453, 0.208], ["O", 0.7108, 0.8779, 0.8513], ["O", 0.6518, 0.1874, 0.6283], ["B", 0.2083, 0.9125, 0.7088], ["O", 0.9794, 0.475, 0.4429], ["O", 0.8781, 0.6173, 0.2815], ["H", 0.0909, 0.1502, 0.2129], ["H", 0.5313, 0.9719, 0.2137], ["H", 0.3806, 0.5475, 0.2934], ["H", 0.0706, 0.8467, 0.1986], ["H", 0.746, 0.3439, 0.8599], ["H", 0.9976, 0.712, 0.8865], ["H", 0.8489, 0.4963, 0.883], ["H", 0.3483, 0.5848, 0.9066]]}, "structure_after_r2scan": {"lattice_angstrom": [[11.0, 0.0, 0.0], [-5.5, 9.526, 0.0], [0.0, 0.0, 26.193]], "sites_fractional": [["Mo", 0.1606, 0.625, 0.0498], ["S", 0.8269, 0.2906, 0.9899], ["S", 0.8259, 0.2906, 0.1093], ["Mo", 0.327, 0.9581, 0.0496], ["S", 0.9947, 0.624, 0.99], ["S", 0.9927, 0.6247, 0.1088], ["Mo", 0.16, 0.1249, 0.0492], ["S", 0.8267, 0.7915, 0.9891], ["S", 0.8258, 0.7908, 0.1084], ["Mo", 0.3261, 0.4574, 0.0493], ["S", 0.994, 0.1258, 0.9896], ["S", 0.9919, 0.1229, 0.1086], ["Mo", 0.4933, 0.7914, 0.0487], ["S", 0.1588, 0.4576, 0.9903], ["S", 0.1602, 0.4581, 0.1095], ["Mo", 0.4933, 0.2912, 0.0492], ["S", 0.1603, 0.9581, 0.9897], ["S", 0.1594, 0.9576, 0.1088], ["Mo", 0.6602, 0.6243, 0.0486], ["S", 0.3264, 0.2912, 0.9896], ["S", 0.3267, 0.2913, 0.1089], ["Mo", 0.8263, 0.9573, 0.0485], ["S", 0.4926, 0.6238, 0.9893], ["S", 0.4939, 0.6249, 0.1084], ["Mo", 0.66, 0.124, 0.0493], ["S", 0.326, 0.7921, 0.99], ["S", 0.328, 0.7919, 0.1092], ["Mo", 0.8266, 0.4575, 0.0492], ["S", 0.4933, 0.1243, 0.9897], ["S", 0.494, 0.125, 0.109], ["Mo", 0.9928, 0.7909, 0.049], ["S", 0.6601, 0.457, 0.9893], ["S", 0.6601, 0.4583, 0.1087], ["Mo", 0.9931, 0.2913, 0.0498], ["S", 0.6597, 0.9581, 0.9889], ["S", 0.6603, 0.9564, 0.1079], ["B", 0.3329, 0.8989, 0.5768], ["O", 0.8022, 0.3292, 0.273], ["Ga", 0.9943, 0.6088, 0.3983], ["O", 0.6299, 0.1435, 0.3185], ["O", 0.222, 0.5002, 0.7475], ["B", 0.1962, 0.5456, 0.8599], ["O", 0.1688, 0.1415, 0.5099], ["O", 0.0498, 0.626, 0.2308], ["O", 0.0039, 0.8212, 0.2275], ["O", 0.3093, 0.6394, 0.8883], ["O", 0.4375, 0.4694, 0.736], ["Ga", 0.1667, 0.4563, 0.3508], ["O", 0.0834, 0.3876, 0.2832], ["B", 0.2602, 0.647, 0.5971], ["O", 0.1758, 0.0992, 0.4003], ["O", 0.8012, 0.1287, 0.7266], ["O", 0.6305, 0.008, 0.4118], ["Ga", 0.9621, 0.4979, 0.8013], ["Ga", 0.4867, 0.9915, 0.4562], ["Ga", 0.1158, 0.2741, 0.5252], ["B", 0.3936, 0.8527, 0.7055], ["O", 0.0874, 0.1034, 0.3241], ["Ga", 0.8372, 0.5388, 0.714], ["O", 0.7233, 0.5825, 0.6807], ["Ga", 0.8845, 0.0079, 0.3262], ["B", 0.439, 0.4383, 0.4461], ["O", 0.4972, 0.983, 0.7072], ["Ga", 0.1593, 0.0415, 0.5695], ["O", 0.1689, 0.4086, 0.8583], ["O", 0.3736, 0.652, 0.573], ["Ga", 0.9746, 0.4868, 0.2786], ["O", 0.517, 0.713, 0.3913], ["B", 0.8601, 0.4386, 0.5669], ["O", 0.4152, 0.8547, 0.3175], ["O", 0.1948, 0.7497, 0.4776], ["O", 0.8653, 0.0651, 0.3912], ["O", 0.6095, 0.6862, 0.5508], ["O", 0.1134, 0.4203, 0.4992], ["O", 0.4419, 0.4515, 0.6267], ["B", 0.8649, 0.0768, 0.6949], ["O", 0.8386, 0.5669, 0.7845], ["O", 0.0258, 0.8627, 0.5338], ["B", 0.0375, 0.2596, 0.2591], ["O", 0.2558, 0.3588, 0.5736], ["O", 0.2042, 0.297, 0.6638], ["Ga", 0.7152, 0.0918, 0.2681], ["O", 0.9235, 0.3079, 0.7884], ["O", 0.1517, 0.3006, 0.3831], ["B", 0.1391, 0.1794, 0.3686], ["Ga", 0.1756, 0.5972, 0.6991], ["O", 0.869, 0.4159, 0.6187], ["O", 0.1808, 0.5561, 0.6325], ["O", 0.5448, 0.1355, 0.5038], ["O", 0.6987, 0.9296, 0.3048], ["Ga", 0.4197, 0.6253, 0.7534], ["O", 0.6434, 0.6561, 0.8168], ["O", 0.8474, 0.4134, 0.8666], ["O", 0.1323, 0.2013, 0.7739], ["Ga", 0.6355, 0.1244, 0.5627], ["B", 0.7761, 0.0627, 0.4258], ["O", 0.8689, 0.6549, 0.8871], ["O", 0.0572, 0.5472, 0.3437], ["B", 0.6803, 0.6241, 0.5273], ["O", 0.0061, 0.5502, 0.7261], ["Ga", 0.5655, 0.8785, 0.3534], ["O", 0.0841, 0.8037, 0.4111], ["O", 0.5042, 0.7582, 0.7999], ["O", 0.3177, 0.8311, 0.3985], ["Ga", 0.7818, 0.6629, 0.3298], ["O", 0.9245, 0.0975, 0.8538], ["Ga", 0.8206, 0.6931, 0.8258], ["O", 0.8578, 0.9337, 0.5103], ["B", 0.8963, 0.8378, 0.5159], ["Ga", 0.2796, 0.1385, 0.458], ["Ga", 0.0818, 0.7273, 0.5297], ["Ga", 0.5387, 0.8198, 0.5493], ["Ga", 0.5417, 0.4546, 0.683], ["O", 0.8052, 0.6985, 0.5036], ["O", 0.2126, 0.5434, 0.4211], ["B", 0.6178, 0.764, 0.8228], ["B", 0.9818, 0.6951, 0.2457], ["O", 0.2325, 0.909, 0.325], ["Ga", 0.0985, 0.9332, 0.355], ["Ga", 0.3898, 0.6647, 0.4446], ["O", 0.2897, 0.9872, 0.5641], ["B", 0.7134, 0.425, 0.3864], ["O", 0.4704, 0.8235, 0.4847], ["O", 0.2278, 0.755, 0.5827], ["O", 0.9184, 0.8969, 0.8157], ["B", 0.0977, 0.4786, 0.456], ["O", 0.9056, 0.9876, 0.7116], ["O", 0.7568, 0.3278, 0.5397], ["O", 0.6776, 0.3782, 0.3374], ["O", 0.8177, 0.111, 0.4751], ["B", 0.2975, 0.3278, 0.6228], ["O", 0.4732, 0.4748, 0.3972], ["Ga", 0.2393, 0.3463, 0.7286], ["B", 0.3466, 0.1541, 0.6599], ["O", 0.6038, 0.6209, 0.3257], ["O", 0.6751, 0.3432, 0.4273], ["B", 0.95, 0.0983, 0.6063], ["B", 0.8498, 0.9621, 0.841], ["Ga", 0.0449, 0.2601, 0.8241], ["B", 0.7568, 0.315, 0.6442], ["O", 0.2637, 0.0184, 0.6734], ["Ga", 0.5827, 0.1696, 0.7145], ["O", 0.7405, 0.3442, 0.6941], ["O", 0.4316, 0.315, 0.4648], ["O", 0.9433, 0.1556, 0.557], ["O", 0.4137, 0.5216, 0.4805], ["O", 0.2489, 0.8154, 0.7078], ["O", 0.609, 0.4806, 0.5306], ["B", 0.6998, 0.2827, 0.3105], ["O", 0.0244, 0.034, 0.6114], ["B", 0.797, 0.2102, 0.7653], ["O", 0.8747, 0.1163, 0.6442], ["O", 0.7025, 0.9961, 0.5521], ["B", 0.3183, 0.8663, 0.345], ["O", 0.3124, 0.9921, 0.4514], ["O", 0.1182, 0.9091, 0.7463], ["O", 0.4692, 0.9338, 0.5827], ["Ga", 0.029, 0.0063, 0.7597], ["O", 0.1235, 0.5978, 0.8347], ["B", 0.8276, 0.0435, 0.5198], ["B", 0.4985, 0.5873, 0.3613], ["O", 0.3973, 0.7302, 0.7], ["O", 0.1216, 0.2554, 0.2221], ["O", 0.9396, 0.5653, 0.5478], ["O", 0.3155, 0.1988, 0.6154], ["B", 0.2189, 0.8405, 0.4352], ["O", 0.4605, 0.244, 0.6909], ["Ga", 0.4333, 0.5133, 0.5573], ["O", 0.3591, 0.5388, 0.3306], ["O", 0.9086, 0.1429, 0.271], ["O", 0.6749, 0.2055, 0.777], ["O", 0.9065, 0.8509, 0.3423], ["O", 0.8087, 0.5725, 0.3891], ["Ga", 0.6266, 0.3365, 0.4929], ["O", 0.6347, 0.0548, 0.2068], ["O", 0.7094, 0.8854, 0.8494], ["O", 0.6492, 0.1894, 0.6286], ["B", 0.2078, 0.9177, 0.7107], ["O", 0.98, 0.4825, 0.4458], ["O", 0.8829, 0.6251, 0.2839], ["H", 0.083, 0.1642, 0.2066], ["H", 0.5349, 0.9935, 0.211], ["H", 0.3775, 0.5476, 0.2944], ["H", 0.0778, 0.8599, 0.2024], ["H", 0.7529, 0.3384, 0.8597], ["H", 0.9609, 0.7198, 0.9002], ["H", 0.8435, 0.4941, 0.8827], ["H", 0.3559, 0.5949, 0.9042]]}, "definitions": "The barrier for holes is the channel's valence edge less the insulator's, and that for electrons is the insulator's conduction edge less the channel's. By our own rule, the glass's valence edge passes over one filled level for every 20 anions, which in oxides usually puts it 0.2 to 0.7 eV under the highest, and with nitrogen can put it further. Its conduction edge passes over up to as many empty levels that are spread over fewer than ten atoms.", "run_times": ["r²SCAN and HSE06 on the channel in our DFT code, 2 runs (3 to 12 atoms): 8 to 30 s each on 16 vCPUs (AMD EPYC, Intel Xeon).", "melt, quench and vibrations of the glass with PET-MAD, 6 runs (125 atoms): 2,624 to 2,868 s each on 4 vCPUs (AMD EPYC).", "r²SCAN relaxation of the glass in our DFT code, 6 runs (125 atoms): 252 to 735 s each on 16 vCPUs (AMD EPYC).", "levels of the glass in our DFT code, once with HSE06 and twice with dielectric-dependent PBE0, 6 runs (125 atoms): 274 to 539 s each on 16 vCPUs (AMD EPYC, Intel Xeon).", "melt and quench of the film with PET-MAD, 16 runs (152 atoms): 1,190 to 2,886 s each on 4 vCPUs (AMD EPYC, Intel Xeon).", "relaxation of the sheet on the film with PET-MAD and D3, 16 runs (188 atoms): 301 to 707 s each on 4 vCPUs (AMD EPYC, Intel Xeon).", "r²SCAN+rVV10 relaxation of the stack in our DFT code, 16 runs (188 atoms): 65 to 284 s each on 16 vCPUs (AMD EPYC, Intel Xeon)."]}